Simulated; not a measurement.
{"formula": "LaEuCuO4", "space_group": "I4mm", "property": "band gap", "method": {"name": "HSE06, without phonons or spin–orbit coupling", "program": "dft", "known_error": "In our tests on 44 magnetic insulators of 3d metals, HSE06 missed the measured gap, mostly an edge of absorption, by 0.7 eV on average, and was usually too wide."}, "notes": ["Whether the gap is direct is judged in the zone of the magnetic cell, which is twice as large as the crystal's primitive cell and folds its bands.", "HSE06 can hold up moments and open a false gap in a compound of more than divalent copper that is really a metal.", "HSE06 with spin–orbit coupling isn't set up here for magnets.", "Spin–orbit coupling, which is left out, splits a partly filled f shell, and may change this gap markedly.", "The remaining notes are on the crystal's structure and ground state.", "r²SCAN puts Eu's filled 4f levels too high, which narrows the gap of a compound of divalent Eu or closes it, and its volume can be 5% too small. It also binds trivalent Eu too weakly, by about 0.6 eV for each Eu atom beyond its usual error, in our test against measurement. r²SCAN binds monovalent Cu in oxides too weakly against divalent Cu and the metal, by about 0.1 eV for each Cu atom in our test against measurement. So it makes Cu₂O unstable against CuO and Cu, though the real one is stable.", "r²SCAN can choose the wrong magnetic order, or give one to a crystal that really has none."], "caution": "The crystal's structure or ground state is in some doubt; see the notes after the results.", "values": {"band_gap_eV": 2.37, "gap_type": "indirect", "least_direct_gap_eV": 2.73, "band_gap_with_spin_orbit_eV": null}, "structure": {"cell": {"a": 3.937, "c": 12.288}, "sites": [["La", "2a", 0, 0, 0], ["Eu", "2a", 0, 0, 0.2967], ["Cu", "2a", 0, 0, 0.6573], ["O", "4b", 0, 0.5, 0.1559], ["O", "4b", 0, 0.5, 0.3956]], "relaxed_in": "r²SCAN", "starting_structure": "a calculated one, made by putting other elements into a structure from the Materials Project or the Crystallography Open Database and relaxing it with the learned potential PET-OMat"}, "ground_state": {"method": "r²SCAN", "program": "dft", "energy_above_hull_meV_per_atom": 5, "band_gap_eV": 0.21, "magnetic_order": "antiferromagnetic"}, "notes_on_the_results": {"notes": ["The remaining notes are on the crystal's structure and ground state.", "Its Eu has a moment of about 6 μB, which marks it as trivalent, or nearly so. The real trivalent ion has no moment in its ground state, since its orbital moment, which is left out here, cancels its spin. r²SCAN also puts its one empty majority-spin 4f level at or just above the Fermi level, which closes any real gap or makes it far too narrow."]}, "run_times": {"this_property": ["HSE06 single point with band energies (14 atoms, 36 k-points, bands at 7 k-points, spin-polarised): 1.8 min on 16 vCPUs (Intel Xeon)."]}}